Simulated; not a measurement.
{"material": "AlN with Mg on 12.5% of the cation sites and compensating vacancies on 4.17% of the N sites, stress-free", "wanted": "its permittivity, stiffness and piezoelectric constants", "series": ["AlN with 3n Mg on cation sites and n anion vacancies, in a cell of 48 formula units, stress-free: the number n changes", "Wurtzites with 6 Mg on cation sites and 2 anion vacancies, in a cell of 48 formula units, stress-free: the host changes", "AlN with 6 X on cation sites and 2 anion vacancies, in a cell of 48 formula units, stress-free: the element X changes"], "method": "Plane-wave PAW DFT in our DFT code, at 0 K, in a neutral periodic cell of 48 formula units, Al42Mg6N46, with a smooth cutoff centred at 570 eV (510 in HSE06). Structures were searched with the learned potential PET-MAD, and relaxed on the forces of r²SCAN+rVV10. The cations are in one fixed quasi-random arrangement. Vacancies and guest anions are on the lowest sites that a search of the stress-free phase found. The cell's a and c are relaxed, and it keeps its hexagonal shape. Values in r²SCAN, PBEsol, LDA and HSE06 are each relaxed again in that functional, on its own lattice. Gaps are between the last filled and the first empty level on four k-points that include Γ, after a search for lower electronic states. Optical permittivities and Born charges are by perturbation theory, on k-points that our DFT code refines. The ions' harmonic response, the stiffness and the Berry phases are by finite differences on the k-point (¼, ¼, ¼), and in HSE06 on those four points.", "definitions": "Permittivities are relative and at fixed strain, stiffnesses are at fixed field, and piezoelectric constants are the proper ones. All are those of one domain, with no part from moving walls, hopping defects or a change of phase. Axis 3 is c, from a cation to the anion that it bonds along c, and the tensors are averaged about it. d33f = e33/C33 and e31f = e31 − e33·C13/C33 are a clamped film's, kt² = e33²/(e33² + ε₀·ε33·C33), and the sound speed is the longitudinal one at open circuit. The effective polar frequency is that at which one vibration with all the Born charges' strength would give the ions' part of the permittivity. The shifts are means along axis 3, for a field or a strain along it, and linearity is tested only there. Coordinations are Hoppe's effective ones.", "known_errors": ["Mean errors of r²SCAN+rVV10 against measurements at room temperature, with marks that were set beforehand: undoped wurtzites' stiffness, 5% on 15 values (mark 10%); undoped wurtzites' piezoelectric constants, 17% on 6 values (mark 20%); undoped wurtzites' static permittivity, 8% on 5 values (mark 15%); AlScN's stiffness, 5% on 14 values (mark 10%) and 8% on 6 changes with doping (mark 50%); AlScN's piezoelectric constants e, 10% on 11 values (mark 20%) and 22% on 2 changes with doping (mark 50%); AlScN's piezoelectric constants d, 13% on 7 values (mark 30%); d33 in wurtzite alloys other than AlScN, 57% on 4 values (mark 30%), which misses; their gain in d33, 37% on 6 changes with doping (mark 50%); AlN alloys' coupling, 36% on 7 values (mark 30%) and 65% on 2 changes with doping (mark 50%), which misses; AlN alloys' sound speed, 6% on 5 values (mark 7%) and 20% on 3 changes with doping (mark 50%); AlN alloys' static permittivity, 19% on 8 values (mark 20%); wurtzites' optical permittivity, 12% on 11 values (mark 10%) and 37% on 5 changes with doping (mark 50%), which misses.", "For AlN and its alloys alone, the sizes were off by these amounts: static permittivity −35 to +15% (9 values); constants e −13 to +24% (14 values); constants d −22 to +28% (9 values); coupling −4 to +94% (7 values); stiffness −16 to +14% (19 values); optical permittivity −6 to −3% (3 values).", "Most alloys' measured values are films' or resonators', and laboratories differ by up to about half, so that error may not all be the method's. Strained films, GaN's piezoelectric constants and hosts other than AlN, GaN and ZnO weren't checked against measurements.", "Against denser k-meshes, in three alloys, the semilocal permittivities, stiffnesses and e33 moved by 0.2% at most, and the shears' e by under 2%.", "In 8 polar cells VASP, along our DFT code's patterns of shifts, differed on average by 12.6% in the ions' part of ε33, 1.2% in e33 and 0.3% in C33.", "In 12 nitride alloys, the standard deviation between two or three quasi-random arrangements was 0 to 8% in e33, 1 to 12% in d33f and 0 to 5% in ε33."], "phases": {"wurtzite": {"static_permittivity_33": {"r²SCAN+rVV10": 9.73, "r²SCAN": 9.69, "PBEsol": 10.6, "LDA": 10.28, "HSE06": 9.47}, "static_permittivity_11": {"r²SCAN+rVV10": 8.09, "r²SCAN": 8.07, "PBEsol": 8.75, "LDA": 8.51, "HSE06": 7.93}, "optical_permittivity_33": {"r²SCAN+rVV10": 4.71, "r²SCAN": 4.65, "PBEsol": 5.33, "LDA": 5.18, "HSE06": 4.44}, "optical_permittivity_11": {"r²SCAN+rVV10": 4.44, "r²SCAN": 4.4, "PBEsol": 4.94, "LDA": 4.81, "HSE06": 4.23}, "e33_C_per_m2": {"r²SCAN+rVV10": 1.72, "r²SCAN": 1.66, "PBEsol": 1.78, "LDA": 1.83, "HSE06": 1.68}, "e31_C_per_m2": {"r²SCAN+rVV10": -0.6, "r²SCAN": -0.58, "PBEsol": -0.63, "LDA": -0.65, "HSE06": -0.59}, "e15_C_per_m2": {"r²SCAN+rVV10": -0.35, "r²SCAN": -0.33, "PBEsol": -0.38, "LDA": -0.39, "HSE06": -0.35}, "d33_pm_per_V": {"r²SCAN+rVV10": 7.9, "r²SCAN": 7.5, "PBEsol": 9.1, "LDA": 9.1, "HSE06": 7.8}, "d31_pm_per_V": {"r²SCAN+rVV10": -3.1, "r²SCAN": -2.9, "PBEsol": -3.6, "LDA": -3.5, "HSE06": -3.0}, "d15_pm_per_V": {"r²SCAN+rVV10": -3.4, "r²SCAN": -3.3, "PBEsol": -4.1, "LDA": -4.1, "HSE06": -3.4}, "d33f_pm_per_V": {"r²SCAN+rVV10": 5.78, "r²SCAN": 5.56, "PBEsol": 6.5, "LDA": 6.42, "HSE06": 5.65}, "e31f_C_per_m2": {"r²SCAN+rVV10": -1.2, "r²SCAN": -1.15, "PBEsol": -1.28, "LDA": -1.33, "HSE06": -1.18}, "thickness_coupling_kt2_percent": {"r²SCAN+rVV10": 10.3, "r²SCAN": 9.7, "PBEsol": 11.0, "LDA": 11.4, "HSE06": 10.2}, "C33_GPa": {"r²SCAN+rVV10": 297, "r²SCAN": 299, "PBEsol": 273, "LDA": 286, "HSE06": 298}, "C11_GPa": {"r²SCAN+rVV10": 337, "r²SCAN": 337, "PBEsol": 312, "LDA": 328, "HSE06": 337}, "C12_GPa": {"r²SCAN+rVV10": 128, "r²SCAN": 125, "PBEsol": 123, "LDA": 130, "HSE06": 128}, "C13_GPa": {"r²SCAN+rVV10": 104, "r²SCAN": 101, "PBEsol": 101, "LDA": 107, "HSE06": 104}, "C44_GPa": {"r²SCAN+rVV10": 102, "r²SCAN": 102, "PBEsol": 92, "LDA": 96, "HSE06": 102}, "sound_speed_along_c_km_per_s": {"r²SCAN+rVV10": 10.34, "r²SCAN": 10.35, "PBEsol": 9.98, "LDA": 10.12, "HSE06": 10.35}, "gap_eV": {"r²SCAN+rVV10": 1.2, "r²SCAN": 1.29, "PBEsol": 0.85, "LDA": 0.9, "HSE06": 2.02}, "lattice_constants_A": {"r²SCAN+rVV10": [3.147, 5.002], "r²SCAN": [3.151, 5.01], "PBEsol": [3.156, 5.012], "LDA": [3.131, 4.972], "HSE06": [3.149, 5.001]}, "what_explains_them_in_r²SCAN+rVV10": {"c_over_a": 1.589, "mean_u": 0.3873, "least_and_most_buckling_of_a_column_A": [0.07, 0.67], "volume_per_cation_site_A3": 21.45, "density_g_per_cm3": 3.102, "by_element": {"Al": {"coordination": 3.9, "bond_A": 1.889, "bader_charge_e": 2.49, "born_charge_11_33_e": [2.5, 2.63], "shift_against_N_pm_per_MV_per_cm": 0.22, "shift_against_N_pm_per_percent_of_strain": 0.93}, "Mg": {"coordination": 3.2, "bond_A": 1.994, "bader_charge_e": 1.66, "born_charge_11_33_e": [1.81, 1.96], "shift_against_N_pm_per_MV_per_cm": 0.38, "shift_against_N_pm_per_percent_of_strain": 2.24}, "N": {"coordination": 3.9, "bond_A": 1.897, "bader_charge_e": -2.49, "born_charge_11_33_e": [-2.51, -2.66]}}, "largest_shear_stress_that_the_held_shape_leaves_GPa": 0.4, "vacancies'_and_guest_anions'_sites": [{"what": "anion vacancy", "bonded_sites": ["Al", "Mg", "Mg", "Mg"], "nearest_dopant_A": 1.9, "nearest_vacancy_A": 5.9}, {"what": "anion vacancy", "bonded_sites": ["Al", "Al", "Mg", "Mg"], "nearest_dopant_A": 1.9, "nearest_vacancy_A": 5.9}], "effective_polar_frequency_11_33_per_cm": [643, 580], "ions'_part_of_the_permittivity_33": {"linear": 5.02, "between fields of ±1 MV/cm": 5.03}, "with_the_ions_clamped": {"e33_C_per_m2": -0.32, "C33_GPa": 417}, "ions'_part_of_e33_C_per_m2": {"linear": 2.04, "between strains of ±0.5%": 2.03}}}}, "changes": {"from": "AlN, stress-free", "the wurtzite phase's static permittivity along c": {"r²SCAN+rVV10": 0.58, "r²SCAN": 0.52, "PBEsol": 0.81, "LDA": 0.75, "HSE06": 0.32, "methods_agree_on_the_sign": "yes"}, "the wurtzite phase's e33, in C/m²": {"r²SCAN+rVV10": 0.21, "r²SCAN": 0.2, "PBEsol": 0.19, "LDA": 0.19, "HSE06": 0.15, "methods_agree_on_the_sign": "yes"}, "the wurtzite phase's d33 with its plane clamped, in pm/V": {"r²SCAN+rVV10": 1.86, "r²SCAN": 1.75, "PBEsol": 2.02, "LDA": 1.99, "HSE06": 1.63, "methods_agree_on_the_sign": "yes"}, "the wurtzite phase's thickness coupling kt², in %": {"r²SCAN+rVV10": 3.5, "r²SCAN": 3.3, "PBEsol": 3.4, "LDA": 3.5, "HSE06": 3.1, "methods_agree_on_the_sign": "yes"}, "the wurtzite phase's C33, in GPa": {"r²SCAN+rVV10": -87, "r²SCAN": -85, "PBEsol": -81, "LDA": -85, "HSE06": -83, "methods_agree_on_the_sign": "yes"}}, "r²SCAN+rVV10_structure_of_the_wurtzite_phase": {"cell_A": [[9.442, 0.0, 0.0], [0.0, 10.902, 0.0], [0.0, 0.0, 10.004]], "fractional_positions": {"Al": "0.0014 0.9997 0.0004; 0.1686 0.2463 0.0035; 0.9992 0.1640 0.2503; 0.1594 0.4155 0.2514; 0.9997 0.9988 0.4985; 0.1655 0.2500 0.4970; 0.9984 0.1619 0.7506; 0.1332 0.3974 0.7671; 0.9995 0.5050 0.0026; 0.1670 0.7497 0.0037; 0.0037 0.6699 0.2514; 0.1655 0.9169 0.2506; 0.9992 0.5018 0.5025; 0.1631 0.7558 0.4994; 0.0016 0.6711 0.7517; 0.1643 0.9182 0.7507; 0.3343 0.9983 0.9985; 0.5023 0.2485 0.0013; 0.3292 0.1624 0.2507; 0.4702 0.3916 0.2694; 0.5027 0.2413 0.5016; 0.3341 0.1597 0.7528; 0.3375 0.5015 0.0100; 0.5003 0.7512 0.0024; 0.3337 0.6762 0.2528; 0.5001 0.9184 0.2499; 0.5039 0.7553 0.5019; 0.5028 0.9212 0.7508; 0.6684 0.9992 0.0002; 0.8338 0.2483 0.0006; 0.6705 0.1611 0.2509; 0.6700 0.9970 0.4991; 0.8332 0.2471 0.5027; 0.6678 0.1620 0.7507; 0.8381 0.4133 0.7427; 0.6683 0.5032 0.9287; 0.8379 0.7531 0.0013; 0.8381 0.9185 0.2495; 0.6698 0.5016 0.5123; 0.8369 0.7505 0.5020; 0.6713 0.6800 0.7460; 0.8360 0.9181 0.7499", "Mg": "0.3340 0.9990 0.4979; 0.5025 0.4009 0.7484; 0.3287 0.5057 0.4639; 0.3331 0.6949 0.7562; 0.8528 0.4066 0.2633; 0.6686 0.6924 0.2602", "N": "0.0022 0.0019 0.1890; 0.1652 0.2506 0.1910; 0.9986 0.1661 0.4416; 0.1511 0.4119 0.4395; 0.9999 0.0016 0.6905; 0.1680 0.2487 0.6917; 0.0024 0.1676 0.9399; 0.1707 0.4166 0.9448; 0.0085 0.5074 0.1872; 0.1677 0.7514 0.1920; 0.9999 0.6647 0.4420; 0.1543 0.9150 0.4355; 0.0048 0.5015 0.6946; 0.1537 0.7570 0.6868; 0.0014 0.6674 0.9403; 0.1662 0.9153 0.9430; 0.3325 0.0005 0.1905; 0.5020 0.2445 0.1913; 0.3331 0.1807 0.4350; 0.5138 0.4112 0.4476; 0.3319 0.9968 0.7046; 0.4991 0.2326 0.6876; 0.3347 0.1678 0.9441; 0.5006 0.4175 0.9530; 0.3354 0.4985 0.2060; 0.4907 0.7559 0.1870; 0.3340 0.6834 0.4431; 0.5145 0.9138 0.4353; 0.5127 0.7594 0.6891; 0.3339 0.6629 0.9530; 0.5025 0.9170 0.9421; 0.6687 0.9979 0.1893; 0.8325 0.2401 0.1875; 0.6702 0.1638 0.4408; 0.8313 0.4165 0.4636; 0.6714 0.9997 0.6911; 0.8345 0.2476 0.6938; 0.6672 0.1669 0.9407; 0.8382 0.4157 0.9386; 0.8478 0.7563 0.1872; 0.6695 0.6627 0.4573; 0.8350 0.9155 0.4406; 0.6728 0.5065 0.7132; 0.8387 0.7532 0.6923; 0.6697 0.6715 0.9417; 0.8353 0.9186 0.9399"}}, "run_times": ["one phase's search with PET-MAD, and its r²SCAN+rVV10 relaxations in our DFT code, 2 runs (94 atoms): 401 to 1,266 s each on 8 vCPUs (Intel Xeon).", "r²SCAN+rVV10 relaxations and responses to fields and strains, for 1 phase, in our DFT code (94 atoms): 1,045 s on 16 vCPUs (Intel Xeon).", "the phases relaxed again in r²SCAN, in our DFT code, with steps from PET-MAD (94 atoms): 49 s on 8 vCPUs (Intel Xeon).", "r²SCAN relaxations and responses to fields and strains, for 1 phase, in our DFT code (94 atoms): 356 s on 16 vCPUs (AMD EPYC).", "the phases relaxed again in PBEsol, in our DFT code, with steps from PET-MAD (94 atoms): 51 s on 8 vCPUs (Intel Xeon).", "PBEsol relaxations and responses to fields and strains, for 1 phase, in our DFT code (94 atoms): 616 s on 16 vCPUs (Intel Xeon).", "the phases relaxed again in LDA, in our DFT code, with steps from PET-MAD (94 atoms): 78 s on 8 vCPUs (Intel Xeon).", "LDA relaxations and responses to fields and strains, for 1 phase, in our DFT code (94 atoms): 549 s on 16 vCPUs (Intel Xeon).", "HSE06 relaxations and responses to fields and strains, for 1 phase, in our DFT code (94 atoms): 3,326 s on 16 vCPUs (AMD EPYC)."]}